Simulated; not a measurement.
{"formula": "OsS2", "space_group": "Pa-3", "property": "relaxed structure and ground state", "method": {"name": "PBE0", "program": "dft", "in_general": "The crystal is relaxed with density functional theory in a plane-wave PAW code, using PBE0, a hybrid functional with a quarter of exact exchange, with spin. DFT starts from a learned potential's guess (PET-MAD or PET-OMat) where that lies near the starting structure, and from the starting structure too where the guess goes far. A few collinear magnetic orders are tried wherever a moment survives, and the relaxation keeps the starting symmetry unless such an order lowers it. All this is at 0 K, for perfectly ordered crystals, without zero-point energy, spin–orbit coupling, a Hubbard U or long-range dispersion forces. Here r²SCAN relaxes each crystal first and searches its magnetic orders. PBE0 then relaxes it again on a coarser k-mesh, and its energy is corrected to the usual mesh by the change that r²SCAN shows between the two. In HSE06, where we tested it, that leaves an error of about 2 meV per atom in an insulator, and up to 20 in a metal. Where both functionals give a crystal no moments and a gap of over 0.15 eV, and r²SCAN shows that the coarser mesh displaces its structure, that is corrected in the same way.", "caveats": ["Here k is in the reciprocal axes of the conventional cell. PBE0 is meant for wide gaps. In our tests, those that it put under 5 eV were 0.5 eV too wide on average, though ZnO's and AgCl's were a little too narrow."]}, "structure": {"cell": {"a": 5.606}, "sites": [["Os", "4a", 0, 0, 0], ["S", "8c", 0.3879, 0.3879, 0.3879]], "relaxed_in": "PBE0", "starting_structure": "a measured one from the Crystallography Open Database", "before_relaxation": {"space_group": "Pa-3", "cell": {"a": 5.619}, "sites": [["Os", "4a", 0, 0, 0], ["S", "8c", 0.3862, 0.3862, 0.3862]]}}, "values": {"volume_Å3_per_atom": 14.68, "density_g_per_cm3": 9.59, "formation_energy_eV_per_atom": -0.551, "band_gap_eV": 1.78, "least_direct_gap_eV": 2.21, "magnetic_order": "none"}, "measured": ["Measured at an unlisted temperature: a = 5.619 Å (Stingl et al., Zeitschrift für Kristallographie, 1992; COD 9008419). The relaxed volume is 0.7% smaller. In the measured cell, the relaxed fractional coordinates put every atom within 0.02 Å of its measured place."], "notes_on_the_results": {"notes": ["Relaxed OsS₂: space group Pa-3, 12 atoms in the primitive cell, 14.68 Å³ per atom, 9.59 g/cm³", "Neighbours: Os has 6 S at 2.35 Å [OsS₆ octahedron, angles 86 to 94°]. S has 1 S at 2.18 Å and 3 Os at 2.35 Å. The shortest Os–Os distance is 3.96 Å.", "Formation energy: −0.551 eV per atom, from hcp Os (space group P6_3/mmc) and orthorhombic S₈ (space group Fddd).", "Magnetism: no moments. No lower state with moments came from a search in r²SCAN, or from a start with high spins in PBE0.", "r²SCAN had relaxed the crystal to 14.94 Å³ per atom.", "Band gap (PBE0): 1.78 eV, indirect, from a point near k = (0.45, 0, 0) to Γ. The least direct gap is 2.21 eV, at Γ. On this structure r²SCAN's gap is 0.45 eV, and its least direct gap is 0.70 eV. Here k is in the reciprocal axes of the conventional cell. PBE0 is meant for wide gaps. In our tests, those that it put under 5 eV were 0.5 eV too wide on average, though ZnO's and AgCl's were a little too narrow."]}, "run_times": {"this_calculation": ["r²SCAN single point, 7 runs (12 atoms): from 2 s (5×5×5 k-mesh, light settings) to 13 s (54 k-points, spin-polarised) on 4 vCPUs, summing to 41 s.", "r²SCAN relaxation (12 atoms, 5×5×5 k-mesh, 4 steps): 13 s on 4 vCPUs (Intel Xeon).", "PBE0 single point, 5 runs (12 atoms): from 26 s (5×5×5 k-mesh) to 67 s (54 k-points, spin-polarised) on 16 vCPUs (Intel Xeon), summing to 3.6 min.", "PBEsol+U single point (12 atoms, 3×3×3 k-mesh, spin-polarised): 5 s on 4 vCPUs (Intel Xeon).", "PBE0 relaxation (12 atoms, 54 k-points, 5 steps): 2.1 min on 16 vCPUs (Intel Xeon).", "r²SCAN single point with band energies, 3 runs (12 atoms, 128 k-points): from 6 s (bands at 58 k-points) to 11 s (bands at 13 k-points) on 4 vCPUs, summing to 24 s.", "PBE0 single point with band energies (12 atoms, 5×5×5 k-mesh, bands at 2 k-points): 62 s on 16 vCPUs (Intel Xeon).", "Together these used 1.9 vCPU-hours."]}}